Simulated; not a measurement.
{"formula": "Ba4Lu6O13", "space_group": "Iba2", "property": "Bader charges", "method": {"name": "r²SCAN, with Bader's analysis of the density", "program": "our DFT code", "known_error": "In our tests on over 100 crystals, our DFT code's and VASP's mean charges of an element differed by 0.01 e in the median, and by about 0.3 e at most, in perchlorates, where our DFT code's match a calculation with all the electrons."}, "notes": ["A Bader charge is not an oxidation state: in a salt it's usually smaller, and in an alloy it also counts how the atoms share the space.", "Our own script averages the atoms' charges, and gives any maximum of the density on a bond between two like atoms of a non-metal or metalloid to those atoms.", "The remaining notes are on the crystal's structure and ground state.", "The gap in r²SCAN is typically 20 to 30% too narrow, by our tests."], "structure": {"cell": {"a": 12.184, "b": 20.907, "c": 5.982}, "sites": [["Ba", "8c", 0.1202, 0.3337, 0], ["Ba", "8c", 0.1423, 0.1584, 0.0056], ["Lu", "8c", 0.1036, 0.4502, 0.5117], ["Lu", "8c", 0.1233, 0.2419, 0.5012], ["Lu", "8c", 0.129, 0.0351, 0.5758], ["O", "4a", 0, 0, 0.3146], ["O", "8c", 0.0037, 0.2351, 0.7591], ["O", "8c", 0.0671, 0.4507, 0.8644], ["O", "8c", 0.1162, 0.3512, 0.4814], ["O", "8c", 0.1442, 0.1307, 0.5038], ["O", "8c", 0.2267, 0.0315, 0.8869], ["O", "8c", 0.2495, 0.2534, 0.7513]], "relaxed_in": "r²SCAN", "starting_structure": "a calculated one from the Materials Project"}, "values": {"mean_charges_e": {"Ba": 1.53, "Lu": 2.12, "O": -1.45}, "mean_basin_volumes_Å3": {"Ba": 24.2, "Lu": 12.9, "O": 15.9}}, "ground_state": {"method": "r²SCAN", "program": "our DFT code", "energy_above_hull_meV_per_atom": 64, "magnetic_order": "none"}, "notes_on_the_results": {"notes": ["The remaining notes are on the crystal's structure and ground state.", "The crystal's relaxation began in space group P1 with 46 atoms in the primitive cell, and ended within 0.03 Å of the higher symmetry of space group Iba2."]}, "run_times": {"this_property": ["Our DFT code, r²SCAN single point with Bader charges (46 atoms, 60 k-points): 2.2 min on 16 vCPUs (AMD EPYC)."]}}